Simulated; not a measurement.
{"subject": "A step of wet etching: the Si–O bond of Si(CH₃)₂(OH)–OSiH₃, attacked in water by HF₂⁻, with 3 further water molecules", "context": "The cluster is a free molecule that stands for one site of a low-k organosilicate, with no lattice to hold it. The etchant is met in buffered and dilute HF. Clusters and etchants are crossed systematically, so this needn't be a workable etch, and one step's rate isn't a film's etch rate.", "cluster_smiles": "C[Si:1](C)(O)[O:2][SiH3]", "etchant_smiles": "[F-:3].F", "numbered_atoms": "1 is the centre, 2 leaves it, and 3 or an atom like it attacks. Protons on N, O, S and halogens are free to move, so the names are of the starting forms.", "total_charge": -1, "method": {"search": "A learned potential (OrbMol-v2), with a correction for the solvent that we fitted to DFT, searched at random for the complexes, intermediates and saddles, with protons passing directly or by way of the other molecules. It kept only paths on which the named etchant breaks the named bond, though a water may bind the centre too, and which leave the cluster's other bonds whole. So an attack by another of the molecules, on another bond or on a capping group may be faster. Most of that search ran on a quicker network that we taught to copy the potential, which then refined the lowest. All structures are closed shells, so no path by way of radicals, or of the solid's own electrons and holes, was searched.", "structures_and_vibrations": "B3LYP-D4 in PySCF, in a C-PCM continuum of water with SMD's radii (but at least 2 Å for metals), then converged the lowest candidates, followed each saddle downhill to both its ends by relaxations in short steps, and gave the vibrations, by differences of its forces. Its basis is def2-SVP on H to F, and def2-TZVP on heavier atoms without the main groups' f functions, with diffuse functions on N, chalcogens and halogens. Every structure, vibration and energy here is from DFT or beyond. ", "energies": "Final energies are single points by PySCF, in the def2-TZVPD basis with density fitting, in SMD's continuum of water at 25 °C, with SMD18's radii for Br and I and at least 2 Å for each metal. Elements past Kr have def2's scalar-relativistic core potentials, and there is no other relativity, no spin–orbit coupling and no counterpoise correction. The second continuum is C-PCM, with 1.2 times the van der Waals radii (1.32 Å for H, and at least 2.4 Å for metals) and no surface tensions. The values in a vacuum are on the same structures. There most ions with two or more negative charges don't bind their last electrons, which only the basis holds in. CCSD(T) is a composite estimate of its basis limit in a vacuum, with ωB97M-V's solvation energy added: Hartree–Fock in quadruple zeta, MP2's correlation extrapolated from triple and quadruple zeta (both by PySCF), and Psi4's DLPNO-CCSD(T) less its local MP2 in triple zeta, with its normal cut-offs, but for a tight one on pairs and looser ones on triples. The bases are jun-cc-pV(n+d)Z for H, B to F and Al to Cl, cc-pwCVnZ for the d block, and aug-cc-pwCVnZ less its highest diffuse shell for the heavier p block, with core potentials from Cu on. The d block's outer cores and the heavier p block's d shells are correlated, and other cores are frozen. On 14 small reactions of ours, the local approximation was 0.014 eV (0.6% of their mean size) from canonical CCSD(T) on average, and at most 0.04 eV (3%), and bound every complex a little too weakly.", "charges_and_bond_orders": "Charges, Wiberg's bond orders (both in intrinsic atomic orbitals) and frontier levels are ωB97M-V's in SMD. Atoms are numbered by their lines in that point's own structure, and angles are in degrees.", "free_energies": "A free energy adds to each method's energy the zero-point and thermal terms of a rigid rotor and harmonic oscillator, with Grimme's free-rotor entropy for soft modes, at 1 mol/L. Each state is the lowest arrangement that was found for it, with no symmetry number or entropy of conformers, so values are for one bond. Changes of conformer and of hydrogen bonds, the moves of protons away from an intermediate's centre or within the reactants' and products' complexes, and a metal's uptake of water are all taken to be fast.", "barriers_and_rates": "The barrier is the largest rise in free energy along the path, from the separate reactants, their complex, or any intermediate that is reached before that rise's top. B3LYP-D4, with estimated thermal terms, judges which minima off the path are so reached. But where such a minimum seemed deep enough to raise the barrier, and its way in lay within about 30 kJ/mol of that top, ωB97M-V at 25 °C settles it for all methods. Every method's barrier is along the path that is lowest by ωB97M-V, which needn't be its own lowest. Rates are Eyring's, with no tunnelling or recrossing. The continuum is that of pure water at 25 °C at every temperature, which is a rough stand-in for a hot or concentrated bath, and its own entropy is counted in the energy. Bringing molecules together costs a gas's entropy here, so a barrier from the separate reactants probably grows too fast with temperature, by roughly 15 kJ/mol in 100 K, and these rates give no reliable activation energy."}, "known_errors": "These calculations missed their check against measurements, in every method. On 31 measured rates of molecules in water, ωB97M-V's barriers are 13 kJ/mol (17%) off on average, which is over a hundredfold in rate. It orders 49 of 53 clearly different pairs of molecules' rates rightly, but its differences are about as far off as the measured ones are large. Against 19 etch rates of Si, Ge and their compounds, each taken as one site's barrier, it's 27 kJ/mol (30%) off, and orders only 16 of 21 clear pairs rightly, so it doesn't predict selectivities. Its 22 activation energies are 30 kJ/mol (51%) too low on average. No molecule tested an oxidation, fluoride's attack on Si, or any bond of Si or Ge but Si–O, and nothing tested HfO₂, ZrO₂, a low-k film or any III–V compound but AlN. For Si–O bonds, ωB97M-V's barriers are 13 kJ/mol (19%) too high on average for four methylsiloxanes with H₃O⁺ and OH⁻, but 30 (30%) too low against six etch rates of silica. In our own tests, three new searches in place of the one, with an earlier and less thorough way of following them up, moved 102 barriers by 4 kJ/mol (6%) on average, 13 of them by over 10, and by at most 26. Converging and vibrating the structures again in a triple-zeta basis on every atom moved 21 smaller cases' barriers by 1.2 kJ/mol (1.4%) on average, and by at most 4. The forces leave out the grid's response. Adding it, on a finer grid, moved 34 structures' free energies by 0.3 kJ/mol on average (0.4% of a typical barrier), and by at most 3.", "separate_reactants": {"about": "The zero of every level is the cluster alone at 1 mol/L, and the etchant together with its waters at 1 mol/L, each in the continuum. The etchant's waters are arranged as in a further search, for forms with fewer hydrogen bonds, whose softer vibrations lower the free energy. ", "cluster": {"centre": "Si2", "centre's_charge": 1.73, "centre's_neighbours": [{"atoms": "Si2–O5", "group": "O(Si), which leaves", "length_ang": 1.656, "bond_order": 0.71, "charge": -1.01, "hydrogen_bonds_accepted": 0}, {"atoms": "Si2–C1", "group": "CH₃", "length_ang": 1.851, "bond_order": 0.82, "charge": -0.93, "angle_from_the_leaving_atom": 110}, {"atoms": "Si2–C3", "group": "CH₃", "length_ang": 1.852, "bond_order": 0.81, "charge": -0.93, "angle_from_the_leaving_atom": 107}, {"atoms": "Si2–O4", "group": "OH", "length_ang": 1.665, "bond_order": 0.75, "charge": -0.91, "hydrogen_bonds_accepted": 0, "angle_from_the_leaving_atom": 109}], "highest_filled_eV": -10.404, "lowest_empty_eV": 0.868}, "etchant_with_its_waters": {"molecules": "HF₂⁻ + 3 H₂O", "highest_filled_eV": -11.33, "imaginary_modes_counted_as_real_per_cm": ["52i"]}}, "mechanism": "associative: the centre takes a new group, and the bond breaks afterwards", "lowest_path_found": [{"point": "the reactants' complex", "molecules": "Si₂C₂H₁₀O₂ + HF₂⁻ + 3 H₂O", "free_energy_at_25_C_kJ_per_mol": {"ωB97M-V": 28.1, "PBE0-D3(BJ)": 24.4, "r²SCAN-D4": 20.6, "LC-ωPBE-D3(BJ)": 31.1, "ωB97M-V in C-PCM": 29.1}, "energy_without_thermal_terms_by_ωB97M-V_kJ_per_mol": -45.2, "centre": "Si2", "centre's_charge": 1.71, "centre's_neighbours": [{"atoms": "Si2–O5", "group": "O(Si), which leaves", "length_ang": 1.67, "bond_order": 0.68, "charge": -1.0, "hydrogen_bonds_accepted": 1}, {"atoms": "Si2–C1", "group": "CH₃", "length_ang": 1.851, "bond_order": 0.82, "charge": -0.92, "angle_from_the_leaving_atom": 107}, {"atoms": "Si2–C3", "group": "CH₃", "length_ang": 1.851, "bond_order": 0.83, "charge": -0.92, "angle_from_the_leaving_atom": 109}, {"atoms": "Si2–O4", "group": "OH", "length_ang": 1.657, "bond_order": 0.76, "charge": -0.9, "hydrogen_bonds_accepted": 1, "angle_from_the_leaving_atom": 108}]}, {"point": "saddle 1", "what": "Between the two ends of its descents, Si2–F8 forms.", "unstable_mode_per_cm": "130i", "that_mode_mostly_changes": ["Si2–F8"], "free_energy_at_25_C_kJ_per_mol": {"ωB97M-V": 79.8, "PBE0-D3(BJ)": 81.3, "r²SCAN-D4": 73.8, "LC-ωPBE-D3(BJ)": 86.5, "ωB97M-V in C-PCM": 73.0}, "energy_without_thermal_terms_by_ωB97M-V_kJ_per_mol": 5.8, "centre": "Si2", "centre's_charge": 1.69, "centre's_neighbours": [{"atoms": "Si2–O5", "group": "O(Si), which leaves", "length_ang": 1.729, "bond_order": 0.59, "charge": -1.04, "hydrogen_bonds_accepted": 0}, {"atoms": "Si2–C1", "group": "CH₃", "length_ang": 1.869, "bond_order": 0.8, "charge": -0.91, "angle_from_the_leaving_atom": 100}, {"atoms": "Si2–C3", "group": "CH₃", "length_ang": 1.869, "bond_order": 0.8, "charge": -0.9, "angle_from_the_leaving_atom": 98}, {"atoms": "Si2–O4", "group": "OH", "length_ang": 1.701, "bond_order": 0.68, "charge": -0.87, "hydrogen_bonds_accepted": 1, "angle_from_the_leaving_atom": 93}, {"atoms": "Si2–F8", "group": "F", "length_ang": 2.151, "bond_order": 0.23, "charge": -0.7, "hydrogen_bonds_accepted": 1, "angle_from_the_leaving_atom": 171}], "other_imaginary_modes_counted_as_real_per_cm": ["56i"]}, {"point": "intermediate 1", "what": "an adduct", "molecules": "Si₂C₂H₁₀O₂F⁻ + HF + 3 H₂O", "free_energy_at_25_C_kJ_per_mol": {"ωB97M-V": 70.7, "PBE0-D3(BJ)": 74.7, "r²SCAN-D4": 65.4, "LC-ωPBE-D3(BJ)": 79.9, "ωB97M-V in C-PCM": 70.3}, "energy_without_thermal_terms_by_ωB97M-V_kJ_per_mol": -8.4, "centre": "Si2", "centre's_charge": 1.7, "centre's_neighbours": [{"atoms": "Si2–O5", "group": "O(Si), which leaves", "length_ang": 1.966, "bond_order": 0.38, "charge": -0.96, "hydrogen_bonds_accepted": 1}, {"atoms": "Si2–C1", "group": "CH₃", "length_ang": 1.874, "bond_order": 0.8, "charge": -0.91, "angle_from_the_leaving_atom": 92}, {"atoms": "Si2–C3", "group": "CH₃", "length_ang": 1.874, "bond_order": 0.8, "charge": -0.91, "angle_from_the_leaving_atom": 90}, {"atoms": "Si2–O4", "group": "OH", "length_ang": 1.702, "bond_order": 0.69, "charge": -0.87, "hydrogen_bonds_accepted": 1, "angle_from_the_leaving_atom": 86}, {"atoms": "Si2–F7", "group": "F", "length_ang": 1.772, "bond_order": 0.44, "charge": -0.63, "hydrogen_bonds_accepted": 1, "angle_from_the_leaving_atom": 172}]}, {"point": "saddle 2", "what": "Between the two ends of its descents, Si2–O5 breaks and H22 moves from F8 to O5.", "unstable_mode_per_cm": "135i", "that_mode_mostly_changes": ["O5–H22", "F8–H22", "Si2–O5"], "free_energy_at_25_C_kJ_per_mol": {"ωB97M-V": 71.1, "PBE0-D3(BJ)": 74.6, "r²SCAN-D4": 65.0, "LC-ωPBE-D3(BJ)": 79.8, "ωB97M-V in C-PCM": 71.4}, "energy_without_thermal_terms_by_ωB97M-V_kJ_per_mol": -5.9, "centre": "Si2", "centre's_charge": 1.71, "centre's_neighbours": [{"atoms": "Si2–O5", "group": "OH(Si), which leaves", "length_ang": 2.104, "bond_order": 0.3, "charge": -0.94, "hydrogen_bonds_accepted": 0}, {"atoms": "Si2–C1", "group": "CH₃", "length_ang": 1.867, "bond_order": 0.81, "charge": -0.91, "angle_from_the_leaving_atom": 89}, {"atoms": "Si2–C3", "group": "CH₃", "length_ang": 1.868, "bond_order": 0.81, "charge": -0.91, "angle_from_the_leaving_atom": 88}, {"atoms": "Si2–O4", "group": "OH", "length_ang": 1.691, "bond_order": 0.71, "charge": -0.87, "hydrogen_bonds_accepted": 1, "angle_from_the_leaving_atom": 83}, {"atoms": "Si2–F7", "group": "F", "length_ang": 1.737, "bond_order": 0.47, "charge": -0.62, "hydrogen_bonds_accepted": 1, "angle_from_the_leaving_atom": 172}], "other_changing_bonds": [{"atoms": "O5–H22", "length_ang": 1.198, "bond_order": 0.43}, {"atoms": "F8–H22", "length_ang": 1.151, "bond_order": 0.4}]}, {"point": "the products' complex", "molecules": "SiC₂H₇OF + SiH₄O + F⁻ + 3 H₂O", "free_energy_at_25_C_kJ_per_mol": {"ωB97M-V": 27.9, "PBE0-D3(BJ)": 25.8, "r²SCAN-D4": 17.9, "LC-ωPBE-D3(BJ)": 35.5, "ωB97M-V in C-PCM": 26.5}, "energy_without_thermal_terms_by_ωB97M-V_kJ_per_mol": -47.9, "centre": "Si2", "centre's_charge": 1.77, "centre's_neighbours": [{"atoms": "Si2–O5", "group": "OH(Si), which leaves", "length_ang": 4.113, "bond_order": 0, "charge": -0.92, "hydrogen_bonds_accepted": 1}, {"atoms": "Si2–C1", "group": "CH₃", "length_ang": 1.847, "bond_order": 0.83, "charge": -0.93}, {"atoms": "Si2–C3", "group": "CH₃", "length_ang": 1.849, "bond_order": 0.82, "charge": -0.94}, {"atoms": "Si2–O4", "group": "OH", "length_ang": 1.64, "bond_order": 0.79, "charge": -0.91, "hydrogen_bonds_accepted": 1}, {"atoms": "Si2–F8", "group": "F", "length_ang": 1.643, "bond_order": 0.6, "charge": -0.6, "hydrogen_bonds_accepted": 0}], "imaginary_modes_counted_as_real_per_cm": ["19i"]}], "barrier": {"at_25_C_kJ_per_mol": {"ωB97M-V": 79.8, "PBE0-D3(BJ)": 81.3, "r²SCAN-D4": 73.8, "LC-ωPBE-D3(BJ)": 86.5, "ωB97M-V in C-PCM": 73.0}, "range_over_the_methods_kJ_per_mol": 13.5, "that_range_as_percent_of_ωB97M-V's_barrier": 17, "by_ωB97M-V_it_runs": "from the separate reactants to saddle 1", "its_parts_by_ωB97M-V_kJ_per_mol": {"energy_in_a_vacuum": -46.6, "the_continuum": 52.5, "zero_point_energy": 12.3, "thermal_enthalpy": -5.9, "minus_T_times_entropy": 67.6}, "the_same_rise_by_the_structures'_B3LYP-D4_kJ_per_mol": 86.6}, "rates": [{"celsius": 25, "barrier_by_ωB97M-V_kJ_per_mol": 79.8, "log10_of_the_rate_per_second_with_1_mol_per_L_of_etchant": {"ωB97M-V": -1.2, "PBE0-D3(BJ)": -1.4, "r²SCAN-D4": -0.1, "LC-ωPBE-D3(BJ)": -2.4, "ωB97M-V in C-PCM": 0.0}, "log10_of_the_dilute_rate_constant_from_the_separate_reactants_by_ωB97M-V_L_per_mol_s": -1.2}, {"celsius": 80, "barrier_by_ωB97M-V_kJ_per_mol": 92.1, "log10_of_the_rate_per_second_with_1_mol_per_L_of_etchant": {"ωB97M-V": -0.8, "PBE0-D3(BJ)": -1.0, "r²SCAN-D4": 0.1, "LC-ωPBE-D3(BJ)": -1.7, "ωB97M-V in C-PCM": 0.3}}], "net_reaction": {"about": "That bond's reaction with the neutral reagent, between separate molecules in the continuum with no explicit water, each at 1 mol/L but for water, which is pure. Against eight measured equilibria, ωB97M-V's net reactions are 28 kJ/mol (109%) too favourable for the four in which HF replaces a borate's OH, and 6 (47%) off on average for the rest. Against the NBS tables (Wagman et al., J. Phys. Chem. Ref. Data 11, Suppl. 2, 1982), ωB97M-V in SMD hydrates a lone HF 14 kJ/mol (43%) too weakly, and a water 4 kJ/mol (16%) too strongly, which by itself makes the side with HF too high.", "smiles": "C[Si](C)(O)O[SiH3] + F >> C[Si](C)(O)F + O[SiH3]", "free_energy_at_25_C_kJ_per_mol": {"ωB97M-V": -35.9, "PBE0-D3(BJ)": -33.6, "r²SCAN-D4": -38.2, "LC-ωPBE-D3(BJ)": -32.8, "CCSD(T)": -33.4, "ωB97M-V in C-PCM": -32.7}, "energy_without_thermal_terms_by_ωB97M-V_kJ_per_mol": -30.5}, "other_saddles_or_held_points": {"about": "These are the structures' own B3LYP-D4 energies, with no thermal terms, above the reactants' complex. None is on the paths above.", "list": [{"between": ["the reactants' complex", "an adduct"], "is_a_saddle": true, "energy_kJ_per_mol": 70.9, "changing_bonds_ang": ["Si–F 2.36", "O–H 1.36", "F–H 1.03"]}, {"between": ["intermediate 1", "a side reaction's product"], "is_a_saddle": true, "energy_kJ_per_mol": 88.1, "changing_bonds_ang": ["Si–O 1.83", "O–H 1.40", "F–H 1.33", "O–H 1.08", "O–H 1.24", "O–H 1.18", "O–H 1.07"]}]}, "starts_in_the_search": 10218, "series": ["Si–OSiH₃, with OH or CH₃ on the centre, in which what changes is the number of CH₃ groups on the centre", "Si(CH₃)₂(OH)–OSiH₃ with each etchant"], "structures_ang": {"the separate cluster": ["C 1.816 -0.367 -0.385", "Si -0.008 -0.113 -0.574", "C -0.929 -1.588 -1.212", "O -0.174 1.186 -1.602", "O -0.674 0.280 0.891", "Si -0.570 1.307 2.169", "H 2.277 -0.633 -1.350", "H 2.020 -1.183 0.328", "H 2.305 0.546 -0.009", "H -0.834 -2.437 -0.515", "H -0.529 -1.900 -2.190", "H -2.001 -1.363 -1.333", "H -1.065 1.419 -1.903", "H 0.836 1.416 2.635", "H -1.414 0.773 3.263", "H -1.056 2.657 1.786"], "the reactants' complex": ["C 2.259 -1.551 0.137", "Si 0.443 -1.376 0.452", "C -0.434 -2.964 0.822", "O 0.158 -0.358 1.728", "O -0.228 -0.690 -0.916", "Si -1.628 -0.700 -1.793", "F 1.670 1.800 1.962", "F 1.194 3.149 0.174", "O -2.305 1.034 1.485", "O 1.449 1.447 -1.947", "O -1.461 3.098 -0.218", "H 2.438 -2.196 -0.738", "H 2.759 -2.004 1.008", "H 2.724 -0.571 -0.057", "H 0.024 -3.463 1.691", "H -0.376 -3.651 -0.038", "H -1.497 -2.787 1.050", "H 1.450 2.456 1.115", "H -2.724 -1.328 -1.020", "H -1.985 0.697 -2.130", "H -1.410 -1.464 -3.045", "H 0.739 0.435 1.833", "H -2.028 1.761 0.883", "H -1.485 0.516 1.621", "H 0.925 0.689 -1.627", "H 1.393 2.096 -1.212", "H -1.580 2.781 -1.126", "H -0.483 3.142 -0.095"], "saddle 1": ["C -0.219 1.449 2.570", "Si -0.106 0.326 1.079", "C -1.639 0.027 0.052", "O 1.433 0.112 0.387", "O -0.059 -1.209 1.873", "Si 1.073 -2.098 2.633", "F -2.527 2.507 -3.107", "F 0.098 2.133 -0.070", "O 0.075 -0.727 -3.300", "O 1.702 -1.880 -1.429", "O -0.267 1.892 -2.569", "H -0.639 2.436 2.333", "H -0.837 0.976 3.350", "H 0.787 1.601 2.998", "H -1.369 -0.480 -0.888", "H -2.333 -0.633 0.597", "H -2.162 0.958 -0.207", "H 1.679 0.911 -0.106", "H 0.399 -3.058 3.547", "H 1.899 -2.884 1.676", "H 1.996 -1.258 3.445", "H 1.625 -1.198 -0.713", "H 0.636 -1.198 -2.632", "H -0.791 -1.158 -3.244", "H 1.353 -2.695 -1.038", "H -1.561 2.234 -2.868", "H -0.119 1.975 -1.573", "H -0.128 0.938 -2.797"], "intermediate 1": ["C -1.116 0.554 2.444", "Si -0.567 0.021 0.733", "C -0.968 1.083 -0.759", "O 0.365 -1.391 0.554", "O 1.152 0.954 0.937", "Si 1.929 1.625 2.221", "F -1.988 -1.005 0.475", "F 2.361 1.031 -1.113", "O -2.651 -1.925 -1.969", "O 1.617 -0.667 -3.189", "O 0.078 -2.618 -1.911", "H -0.510 0.062 3.223", "H -1.005 1.642 2.577", "H -2.169 0.296 2.627", "H -2.057 1.179 -0.885", "H -0.530 2.088 -0.687", "H -0.573 0.609 -1.673", "H 1.310 -1.224 0.678", "H 2.037 0.670 3.354", "H 3.299 2.002 1.787", "H 1.239 2.847 2.709", "H 1.818 0.999 -0.207", "H -2.488 -1.541 -1.077", "H -0.871 -2.437 -2.087", "H 1.856 -0.074 -2.449", "H 1.059 -1.365 -2.773", "H -2.834 -1.161 -2.537", "H 0.208 -2.252 -1.004"], "saddle 2": ["C -1.105 0.561 2.439", "Si -0.646 -0.023 0.725", "C -0.983 1.065 -0.755", "O 0.328 -1.395 0.562", "O 1.203 0.963 0.923", "Si 1.973 1.639 2.210", "F -2.045 -1.025 0.490", "F 2.366 1.004 -1.117", "O -2.659 -1.952 -2.005", "O 1.630 -0.624 -3.162", "O 0.079 -2.615 -1.928", "H -0.474 0.082 3.204", "H -0.983 1.651 2.536", "H -2.153 0.316 2.667", "H -2.068 1.156 -0.919", "H -0.556 2.071 -0.640", "H -0.548 0.615 -1.662", "H 1.268 -1.202 0.693", "H 2.064 0.683 3.343", "H 3.348 2.018 1.794", "H 1.273 2.859 2.689", "H 1.791 0.989 -0.121", "H -2.535 -1.574 -1.108", "H -0.871 -2.438 -2.104", "H 1.874 -0.044 -2.407", "H 1.071 -1.329 -2.762", "H -2.846 -1.187 -2.571", "H 0.204 -2.264 -1.016"], "the products' complex": ["C -3.076 -1.544 -0.873", "Si -1.363 -1.304 -0.226", "C -0.623 -2.761 0.639", "O -1.342 0.046 0.705", "O 2.252 0.632 0.094", "Si 3.239 -0.647 -0.237", "F 0.713 0.606 2.065", "F -0.408 -1.008 -1.530", "O 0.009 3.194 1.969", "O 1.049 2.184 -1.808", "O -1.368 2.589 -0.477", "H -3.113 -2.390 -1.579", "H -3.428 -0.640 -1.395", "H -3.771 -1.757 -0.045", "H -1.240 -3.041 1.508", "H -0.566 -3.630 -0.037", "H 0.394 -2.532 0.996", "H -0.531 0.238 1.280", "H 2.484 -1.924 -0.308", "H 4.298 -0.792 0.797", "H 3.871 -0.372 -1.549", "H 1.651 0.611 0.917", "H -0.508 3.152 1.137", "H 0.310 2.261 2.083", "H 1.523 1.641 -1.131", "H 1.573 2.995 -1.892", "H -1.488 1.690 -0.099", "H -0.541 2.504 -1.005"]}, "run_times": ["search by a learned potential (OrbMol-v2) plus a model of solvation (28 atoms): 851 s on 32 vCPUs (AMD EPYC).", "convergence of saddles, with the descents to their ends, by B3LYP-D4 in C-PCM water, in PySCF, 4 runs (28 atoms): 592 to 1,487 s each on 8 vCPUs (AMD EPYC, Intel Xeon).", "relaxation of the lowest candidates by B3LYP-D4 in C-PCM water, in PySCF, 4 runs (28 atoms): 55 to 434 s each on 8 vCPUs (AMD EPYC).", "vibrations by B3LYP-D4 in C-PCM water, in PySCF, 6 runs (16 to 28 atoms): 156 to 1,118 s each on 16 vCPUs (AMD EPYC, Intel Xeon).", "search by a learned potential (OrbMol-v2) plus a model of solvation, 3 runs (12 to 16 atoms): 17 to 333 s each on 16 vCPUs (AMD EPYC, Intel Xeon).", "relaxation of the lowest candidates by B3LYP-D4 in C-PCM water, in PySCF, 5 runs (2 to 16 atoms): 12 to 162 s each on 4 vCPUs (AMD EPYC).", "vibrations by B3LYP-D4 in C-PCM water, in PySCF, 4 runs (2 to 12 atoms): 7 to 189 s each on 4 vCPUs (AMD EPYC).", "search by a learned potential (OrbMol-v2) plus a model of solvation, 2 runs (2 to 6 atoms): 11 to 18 s each on 4 vCPUs (AMD EPYC).", "def2-TZVPD single points in PySCF, in four functionals in SMD water, and in ωB97M-V also in C-PCM and a vacuum, 10 runs (2 to 28 atoms): 11 to 1,067 s each on 4 vCPUs (AMD EPYC, Intel Xeon)."]}